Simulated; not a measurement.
{"formula": "Ho6CoTe2", "space_group": "P-62m", "property": "plasma frequency and Fermi velocity", "method": {"name": "r²SCAN+rVV10", "program": "Our DFT code and BoltzTraP2 26.3.1", "known_error": "In our tests on 28 metals, its plasma frequencies missed the measured ones by 13% in the median and were mostly too high, most of all in the magnets Fe and FeSn, at 1.7 and 2.6 times the measured."}, "notes": ["BoltzTraP2 interpolated the bands from 510 irreducible k-points. The sums over the Fermi surface are at 300 K, without spin–orbit coupling. The plasma frequency is Drude's, unscreened. All electrons are taken to have one mean free path λ, which isn't calculated. Correlations that make electrons heavier are left out.", "These are the figures of the magnetic order that is given, and can change much with that order.", "The remaining notes are on the crystal's structure and ground state.", "Ho is calculated as trivalent, with its 4f electrons held in the core, so their moment and levels are left out. Its PAW file is pslibrary's, regenerated with an added f projector that was set by agreement with VASP.", "The ground state's values with spin–orbit coupling are our DFT code's without it, plus the changes that VASP finds in r²SCAN, since our DFT code can't add it with our PAW files that hold 4f electrons in the core.", "r²SCAN+rVV10 can give a metal moments that are too large, or that the real one lacks, and can choose the wrong order."], "caution": "The crystal's structure or ground state is in some doubt; see the notes after the results.", "structure": {"cell": {"a": 8.214, "c": 3.91}, "sites": [["Ho", "3f", 0.3986, 0, 0], ["Ho", "3g", 0.7652, 0, 0.5], ["Co", "1a", 0, 0, 0], ["Te", "2d", "1/3", "2/3", 0.5]], "relaxed_in": "r²SCAN+rVV10", "starting_structure": "a calculated one from the Materials Project"}, "values": {"plasma_frequency_eV": 2.13, "rms_fermi_velocity_1e5_m_per_s": 2.25, "resistivity_times_mean_free_path_1e-16_ohm_m2": 28.1, "lowest_plasma_frequency_eV": 1.52, "highest_plasma_frequency_eV": 3.0, "resistivity_times_mean_free_path_along_best_axis_1e-16_ohm_m2": 16.6, "resistivity_times_mean_free_path_along_worst_axis_1e-16_ohm_m2": 42.7, "spin_polarisation_of_current_percent": 33}, "ground_state": {"method": "r²SCAN+rVV10", "program": "our DFT code", "energy_above_hull_meV_per_atom": null, "magnetic_order_without_4f_moments": "ferromagnetic", "kind_of_order_is_decided_in_this_method": false}, "notes_on_the_results": {"notes": ["The plasma frequency is 1.52 eV in the ab plane and 3.00 along c, with a root mean square of 2.13.", "The resistivity times λ is 42.7 × 10⁻¹⁶ Ω m² in the ab plane and 16.6 along c, with a harmonic mean of 28.1.", "The mean plasma frequency is 1.74 eV for the majority spin and 1.23 eV for the minority spin, which add in squares. In these sums the two spins have 0.34 and 0.53 states per eV and atom, with root-mean-square velocities of 2.95 and 1.67 × 10⁵ m/s. With one relaxation time, the current's spin polarisation is 33%, in favour of the majority spin.", "The remaining notes are on the crystal's structure and ground state.", "The magnetic order is undecided, since the lowest states are too close to rank with confidence.", "Its lanthanide's own metal may have a lower magnetic order or stacking than we have counted, which could raise the energy above the hull slightly."]}, "run_times": {"this_property": ["Our DFT code, r²SCAN+rVV10 single point with band energies, 7 runs (9 atoms, 468 k-points, spin-polarised): from 44 s (bands at 49 k-points) to 91 s (bands at 510 k-points) on 16 vCPUs (AMD EPYC), summing to 7.3 min.", "BoltzTraP2, band interpolation and Boltzmann transport, 4 runs (9 atoms, 16 bands): from 4 s (49 irreducible k-points) to 8 s (208 irreducible k-points) on 4 vCPUs (AMD EPYC), summing to 23 s.", "Together these used 2.0 vCPU-hours."]}}